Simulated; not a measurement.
{"formula": "Na2CoGeO4", "space_group": "Pc", "property": "band gap and magnetic moments under pressure", "method": {"name": "r²SCAN+U (U = 2.3 eV on Co), from cells of slightly less and more volume with the shape and atoms relaxed, at 0 K", "program": "dft", "known_error": "In our tests of r²SCAN on nine mostly stiff crystals without moments, the gap's dE/d ln V was on average 1.0 eV from the measured one and its dE/dP 7 meV per GPa, though a soft crystal's error per GPa can be many times that, and those tests say nothing of a magnet's slopes."}, "notes": ["The remaining notes are on the crystal's structure and ground state.", "In our tests on oxides, the gap in r²SCAN with a U missed measured ones by 0.5 eV on average, and was about as often too wide as too narrow.", "r²SCAN+U can choose the wrong magnetic order, or give one to a crystal that really has none."], "caution": "The crystal's structure or ground state is in some doubt; see the notes after the results.", "values": {"gap_slope_with_pressure_meV_per_GPa": 22.3, "gap_slope_with_log_volume_eV": -1.66, "least_direct_gap_slope_with_log_volume_eV": -2.11, "log_moment_slope_with_log_volume": 0.01, "hydrostatic_bulk_modulus_GPa": 74.3}, "structure": {"cell": {"a": 5.318, "b": 5.614, "c": 8.913, "beta": 126.6}, "sites": [["Na", "2a", 0, 0.1773, 0], ["Na", "2a", 0.2577, 0.3216, 0.7552], ["Co", "2a", 0.7618, 0.3154, 0.2482], ["Ge", "2a", 0.5208, 0.1834, 0.5024], ["O", "2a", 0.1774, 0.2947, 0.2971], ["O", "2a", 0.4613, 0.1194, 0.0269], ["O", "2a", 0.6357, 0.3431, 0.7049], ["O", "2a", 0.825, 0.2059, 0.4776]], "relaxed_in": "r²SCAN+U (U = 2.3 eV on Co)", "starting_structure": "a measured one from the Crystallography Open Database"}, "ground_state": {"method": "r²SCAN+U", "program": "dft", "energy_above_hull_meV_per_atom": 0, "band_gap_eV": 2.33, "magnetic_order": "ferromagnetic", "kind_of_order_is_decided_in_this_method": false}, "notes_on_the_results": {"notes": ["With 2% less and more volume (steps of 0.02 in ln V), and the shape and atoms relaxed, in the same magnetic order, the pressure changes by +1.52 and −1.45 GPa, which is a bulk modulus of 74.3 GPa. Each 1% of volume changes a by 0.51%, b by 0.46% and c by 0.22%, and the angles too.", "The r²SCAN+U gap changes by +34 meV when squeezed and by −32 meV when stretched, so dE/d ln V is −1.66 eV and dE/dP is 22.3 meV per GPa.", "The least direct gap changes by +44 meV when squeezed and by −41 meV when stretched, so its dE/d ln V is −2.11 eV and its dE/dP is 28.4 meV per GPa.", "The integral of the spin density's size, which is 0.38 μB per atom, changes by −0.01% when squeezed and by +0.01% when stretched, so d ln m/d ln V is 0.01. The net moment doesn't change.", "The remaining notes are on the crystal's structure and ground state.", "The magnetic order is undecided, since the lowest states are too close to rank with confidence.", "The gap depends on the order: in r²SCAN+U and on the same k-points, another state, with opposed spins and no net moment, has a gap that is 0.16 eV wider."]}, "run_times": {"this_property": ["r²SCAN+U relaxation in a fixed cell, 9 runs (16 atoms, 200 k-points, spin-polarised): from 51 s (2 steps) to 1.9 min (5 steps) on 16 vCPUs (AMD EPYC), summing to 11 min.", "r²SCAN+U single point with band energies, 3 runs (16 atoms, 200 k-points, bands at 56 k-points, spin-polarised): 30 to 39 s each on 16 vCPUs (AMD EPYC), summing to 1.8 min.", "Together these used 3.4 vCPU-hours."]}}